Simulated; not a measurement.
{"formula": "W5Mo3", "space_group": "P4/mmm", "property": "relaxed structure and formation energy", "method": {"name": "r²SCAN", "program": "dft", "known_error": "On alloys and other crystals with few anions or none in our tests, it missed measured formation enthalpies by 0.05 eV per atom and volumes by 1.5% on average. Its competing phases and elements may have used one too. Put on one zero, their energies agreed within 0.13 meV per atom in nine of ten, but about one magnetic run in fifty ended in another state."}, "notes": ["A learned potential took the relaxation's first steps, and DFT finished it. No distortion of lower symmetry was looked for, except any that an order of spins or orbitals brings, so the crystal may be unstable against one.", "The values with spin–orbit coupling rest on a further run, with no atom moved. All the others leave it out.", "The hull is built from a list of measured and predicted phases of these elements, in the same method. Most of those were relaxed by a learned potential and then loosely by DFT, which in a few left the potential's cell as it was.", "In our tests the cohesive energies of 22 transition metals missed by 0.4 eV per atom on average, and a compound carries its elements' errors in proportion.", "The states at the Fermi level are averaged over about 0.1 eV.", "A label such as W1 counts that element's sites, in the structure's order.", "The formation energy is relative to bcc W and bcc Mo.", "Our list of phases has no other structure of this formula, so none was compared."], "structure": {"cell": {"a": 3.161, "c": 12.655}, "sites": [["W", "1a", 0, 0, 0], ["W", "2g", 0, 0, 0.2499], ["W", "2h", 0.5, 0.5, 0.3751], ["Mo", "1b", 0, 0, 0.5], ["Mo", "2h", 0.5, 0.5, 0.1247]], "relaxed_in": "r²SCAN", "before_relaxation": {"source": "a calculated one from the Alexandria database", "space_group": "P4/mmm", "cell": {"a": 3.178, "c": 12.709}, "sites": [["W", "1a", 0, 0, 0], ["W", "2g", 0, 0, 0.2498], ["W", "2h", 0.5, 0.5, 0.375], ["Mo", "1b", 0, 0, 0.5], ["Mo", "2h", 0.5, 0.5, 0.1246]]}}, "values": {"formation_energy_eV_per_atom": -0.002, "energy_above_hull_meV_per_atom": 4, "cohesive_energy_eV_per_atom": 7.09, "band_gap_eV": 0.0, "states_at_fermi_level_per_eV_per_atom": 0.45, "unenhanced_sommerfeld_coefficient_mJ_per_K2_per_mol_of_atoms": 1.05, "density_g_per_cm3": 15.85, "volume_Å3_per_atom": 15.8, "magnetic_order": "none", "formation_energy_with_spin_orbit_eV_per_atom": 0.005, "band_gap_with_spin_orbit_eV": 0.0, "states_at_fermi_level_with_spin_orbit_per_eV_per_atom": 0.44, "dimensions_of_bonding": 3, "is_polar": false, "nearest_neighbours_Å": {"W–Mo": 2.74}, "neighbours": {"W1": "8 Mo at 2.74 Å and 6 W at 3.16 Å", "W2": "5 Mo (4 at 2.74 and 1 at 3.17 Å) and 9 W (4 at 2.74 and 5 at 3.16 Å)", "W3": "5 Mo (4 at 2.74 and 1 at 3.17 Å) and 9 W (4 at 2.74 and 5 at 3.16 Å)", "Mo1": "10 W (8 at 2.74 and 2 at 3.17 Å) and 4 Mo at 3.16 Å", "Mo2": "9 W (8 at 2.74 and 1 at 3.17 Å) and 5 Mo at 3.16 Å"}, "lowest_mixture_of_other_formulas": [{"formula": "WMo", "space_group": "Pm-3m", "share_of_atoms": 0.667, "formation_energy_eV_per_atom": -0.008, "structure_is_from": "OQMD"}, {"formula": "W7Mo", "space_group": "R-3m", "share_of_atoms": 0.333, "formation_energy_eV_per_atom": -0.003, "structure_is_from": "Alexandria"}], "energy_above_that_mixture_meV_per_atom": 4}, "notes_on_the_results": {"notes": ["The relaxed crystal is itself among the listed phases, one from Alexandria.", "No lower state came from starting with parallel or opposed spins."]}, "run_times": {"relaxation_and_ground_state": ["The learned potential PET-MAD, first guess at the structure, which DFT may not use (8 atoms): 13 s on 4 vCPUs (Intel Xeon).", "r²SCAN single point, 9 runs: from 7 s (8 atoms, 256 k-points, light settings) to 32 s (16 atoms, 128 k-points, spin-polarised, light settings) on 4 vCPUs (AMD EPYC), summing to 2.0 min.", "r²SCAN single point, 2 runs (16 atoms, 128 k-points, spin-polarised, light settings): 12 to 21 s each on 16 vCPUs (AMD EPYC).", "r²SCAN relaxation (8 atoms, 288 k-points, 5 steps): 18 s on 4 vCPUs (AMD EPYC).", "r²SCAN relaxation (8 atoms, 676 k-points, 6 steps): 12 s on 16 vCPUs (AMD EPYC).", "r²SCAN single point with band energies (8 atoms, 324 k-points, bands at 202 k-points): 10 s on 16 vCPUs (AMD EPYC).", "r²SCAN single point with density of states (8 atoms, 243 k-points, 1,944-point k-mesh for the density of states): 11 s on 4 vCPUs (AMD EPYC).", "r²SCAN+SOC single point with density of states (8 atoms, 243 k-points, 1,944-point k-mesh for the density of states): 24 s on 16 vCPUs (AMD EPYC).", "Together these used 32 vCPU-minutes."]}}